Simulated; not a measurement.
{"formula": "InCrF3", "space_group": "P-1", "property": "effective masses", "method": {"name": "r²SCAN+U+rVV10 without spin–orbit coupling or phonons, as the bare bands' conductivity masses, averaged over each edge's carriers at 300 K", "program": "The DFT code and BoltzTraP2 26.3.1", "known_error": "We have no test on magnets, whose masses depend strongly on the functional and the U."}, "notes": ["A carrier's mass is the harmonic mean over directions.", "The distance to the next band is the least at one k-point, among the states within 0.1 eV of the edge.", "Spin–orbit coupling on its heavy atoms can change the masses markedly.", "The moments are held in their order, which a real crystal may have lost at 300 K. Another order, even of nearly the same energy, can halve or double a heavy mass.", "These masses can depend strongly on the U, and with the same U two codes differed by a quarter in one of our tests. Real carriers in such a crystal may hop as small polarons, which are left out.", "Coordinates of k are in the reciprocal axes of the conventional cell.", "The remaining notes are on the crystal's structure and ground state.", "In our tests on five chlorides and bromides, the gap in r²SCAN with a U was up to 1.5 eV too narrow. We have tested no fluoride, whose gap may be several eV too narrow.", "r²SCAN+U+rVV10 can choose the wrong magnetic order, or give one to a crystal that really has none."], "caution": "Some of these results are doubtful; see the notes after them.", "values": {"electron_mass_mₑ": 1.3, "electron_masses_by_direction_mₑ": {"at 27° from [11−1]": 0.7, "at 7° from [1−1−1]": 1.5, "at 23° from [1−11]": 4.3}, "electron_density_of_states_mass_mₑ": 2.4, "effective_density_of_conduction_states_at_300_K_per_cm3": 9.6e+19, "conduction_bottom_at": "near k = (0.12, 0.29, 0.46)", "distance_to_the_next_conduction_band_of_its_spin_eV": 0.82, "hole_mass_mₑ": 1.5, "hole_masses_by_direction_mₑ": {"at 2° from b": 0.58, "at 16° from [10−1]": 9.1, "at 24° from the normal to the bc plane": 10}, "hole_density_of_states_mass_mₑ": 4.1, "effective_density_of_valence_states_at_300_K_per_cm3": 2.1e+20, "valence_top_at": "near k = (0.14, 0, 0.01)", "distance_to_the_next_valence_band_of_its_spin_eV": 0.86}, "structure": {"cell": {"a": 4.99, "b": 5.039, "c": 6.471, "alpha": 74.56, "beta": 85.32, "gamma": 80.86}, "sites": [["In", "2i", 0.1441, 0.2392, 0.3847], ["Cr", "2i", 0.4194, 0.7139, 0.1267], ["F", "2i", 0.2324, 0.0919, 0.0508], ["F", "2i", 0.3451, 0.6442, 0.8508], ["F", "2i", 0.497, 0.8015, 0.3855]], "relaxed_in": "r²SCAN+U+rVV10 (U = 1 eV on Cr)", "starting_structure": "a calculated one from the Alexandria database"}, "ground_state": {"method": "r²SCAN+U+rVV10", "program": "dft", "energy_above_hull_meV_per_atom": 154, "magnetic_order": "antiferromagnetic"}, "notes_on_the_results": {"notes": ["HSE06 puts the valence top at Γ, so the holes' masses may differ from these.", "The remaining notes are on the crystal's structure and ground state.", "The crystal's relaxation began in space group C2/m with 10 atoms in the primitive cell, and didn't keep that symmetry.", "The pattern of the opposed spins is in doubt, since the order that was lowest in rougher runs seems to lack a change of structure by which the ground state gained.", "Against the structure on which the magnetic orders were first compared, the lowest one's relaxation strains the crystal by up to 21.1% and shifts atoms by up to 0.75 Å."]}, "run_times": {"this_property": ["r²SCAN+U+rVV10 single point with band energies, 6 runs (10 atoms, 280 k-points, spin-polarised): from 21 s (bands at 2 k-points) to 65 s (bands at 299 k-points) on 16 vCPUs (AMD EPYC), summing to 3.7 min.", "BoltzTraP2, band interpolation and Boltzmann transport (10 atoms, 4 bands, 686 irreducible k-points): 11 s on 4 vCPUs (Intel Xeon).", "Together these used 59 vCPU-minutes."]}}